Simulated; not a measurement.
{"material": "amorphous Hf₇₉Ba₁₂Al₉ oxide", "nominal_atomic_percent": {"Al": 3.17, "Ba": 4.23, "Hf": 27.87, "O": 64.73}, "how_its_cells_were_made": "The learned potential PET-MAD-S 1.6 cooled 6 melts of about 100 atoms (starting temperature 4400 to 4500 K) at 97 to 99 K/ps, with its pressure corrected to DFT's, to 45% of their starting temperature, and then to 300 K in a few ps. VASP, in r²SCAN+rVV10 without spin, then relaxed each glass's atoms and volume at 0 K. Springs kept the hot anions from pairing. So fast a quench leaves more disorder than a real glass has, and the composition may really crystallise or unmix.", "cell": "Number 1 of 6. One cell's values scatter about the glass's.", "atoms_in_the_cell": {"Al": 4, "Ba": 4, "Hf": 28, "O": 66}, "structure": {"method": "A learned potential's quench, last relaxed in r²SCAN+rVV10 by our DFT code.", "cubic_cell_side_angstrom": 11.157, "positions_angstrom": {"Al": [[6.68, 1.8, 2.31], [7.16, 9.21, 6.96], [0.61, 3.5, 10.44], [9.42, 2.22, 3.73]], "Ba": [[6.09, 4.58, 3.56], [1.87, 2.71, 3.72], [8.49, 6.59, 9.84], [5.02, 0.23, 5.39]], "Hf": [[2.95, 0.36, 10.93], [10.19, 9.06, 7.46], [4.13, 9.03, 2.57], [2.97, 2.87, 8.44], [0.92, 0.53, 7.57], [1.94, 9.22, 5.6], [6.4, 1.43, 10.6], [3.84, 6.69, 0.07], [0.7, 6.53, 1.1], [10.77, 3.81, 6.9], [10.17, 11.15, 10.8], [6.89, 8.21, 3.73], [7.99, 5.88, 6.4], [4.94, 9.18, 9.39], [9.48, 8.33, 1.64], [6.76, 9.56, 0.66], [4.8, 5.55, 8.3], [10.28, 10.02, 4.17], [2.69, 5.8, 6.2], [1.67, 8.1, 8.98], [11.06, 6.32, 4.44], [4.0, 3.4, 0.36], [1.14, 9.64, 1.75], [9.73, 4.23, 1.7], [9.14, 2.86, 9.53], [6.77, 3.24, 7.36], [3.08, 6.16, 3.24], [9.03, 0.95, 6.36]], "O": [[1.48, 2.55, 7.06], [7.03, 2.84, 9.33], [0.34, 4.52, 0.66], [5.89, 2.76, 0.93], [2.78, 4.89, 8.0], [1.12, 10.05, 3.84], [4.39, 2.0, 9.99], [3.66, 5.12, 1.52], [3.06, 10.38, 1.55], [5.59, 1.92, 3.61], [2.01, 7.15, 4.69], [4.78, 3.39, 7.64], [8.25, 7.81, 7.3], [10.6, 10.58, 9.0], [2.28, 7.56, 7.16], [4.92, 7.19, 3.2], [10.85, 7.71, 8.76], [10.23, 1.76, 7.77], [2.36, 0.02, 6.17], [8.78, 4.06, 11.08], [7.34, 6.59, 4.71], [2.33, 3.54, 10.22], [1.01, 11.07, 0.28], [9.95, 5.7, 6.17], [10.96, 4.06, 8.97], [9.06, 0.56, 4.26], [1.19, 5.49, 2.86], [10.71, 2.7, 2.66], [8.44, 1.0, 10.19], [6.74, 8.61, 9.99], [8.77, 3.91, 7.72], [0.01, 7.8, 2.8], [8.12, 2.85, 2.68], [2.96, 1.93, 1.16], [4.73, 5.06, 10.37], [1.12, 9.58, 7.59], [2.89, 9.57, 9.83], [7.47, 7.88, 1.64], [5.61, 9.69, 7.65], [0.2, 8.47, 0.39], [10.39, 10.33, 2.1], [4.6, 6.23, 6.49], [2.54, 7.7, 1.79], [7.13, 1.45, 6.66], [8.8, 9.63, 0.2], [10.75, 2.04, 10.64], [9.88, 2.7, 5.38], [3.62, 9.35, 4.47], [4.86, 8.34, 0.56], [7.05, 0.47, 1.19], [1.94, 6.67, 10.57], [6.77, 5.47, 8.07], [3.48, 4.74, 4.51], [4.14, 7.29, 9.23], [10.71, 10.87, 6.08], [10.87, 8.38, 5.54], [8.51, 10.31, 7.23], [5.24, 10.82, 10.62], [2.17, 1.0, 9.09], [5.93, 9.77, 2.63], [9.68, 5.36, 3.37], [6.74, 9.37, 5.28], [8.85, 8.75, 3.58], [0.94, 4.79, 5.58], [7.13, 4.2, 5.69], [9.82, 6.42, 0.94]]}}, "density": {"method": "The volume that VASP's r²SCAN+rVV10 gave after the learned potential's quench.", "known_error": "It was 4% from the measured density (root mean square) in 45 oxide glasses and dense films.", "g_per_cm3": 8.02}, "thermal_conductivity": {"method": "Calculated by the harmonic theory of Allen and Feldman, in r²SCAN+rVV10 without spin, by our plane-wave PAW DFT code. That relaxed the cell's atoms again at its volume, to 0.003 eV/Å, and found its force constants by perturbation theory, at 500 eV and Γ. They were interpolated to 4×4×4 wavevectors, with the long-ranged forces of the Born charges. A mode's diffusivity sums its couplings to the others by the heat flux, and we gave that sum's delta function a Gaussian's standard deviation of 1.1 meV, which is four spacings of the lower half of the modes. The modes have Bose–Einstein statistics, and the structure is frozen at every temperature. Anharmonicity, the long free paths of sound waves, any electrons' heat and a film's interfaces are left out.", "known_error": "It usually reads low, and it failed its check on films. For about 55 bulk oxide glasses at room temperature, it gave a median 0.8 of the measured value, and 0.65 to 1.1 for eight in ten. About a quarter of those were measured as diffusivities, which we multiplied by our own heat capacities. For 19 oxide and nitride films the median was 0.8 too, but that range was 0.5 to 1.6, and it predicted the changes between one laboratory's films no better than assuming none. In–Zn and In–Ga–Zn oxides read 0.45 to 0.75, and no oxide of Hf or Zr could be checked. Other temperatures are nearly unchecked, and the cold values can be much lower still, as Si₃N₄'s was at 100 K.", "at_300_k_w_per_m_k": 0.685, "along_x_y_and_z_at_300_k_w_per_m_k": [0.7, 0.646, 0.71], "by_temperature_w_per_m_k": {"100 K": 0.337, "150 K": 0.462, "200 K": 0.56, "250 K": 0.632, "300 K": 0.685, "400 K": 0.752, "500 K": 0.789, "600 K": 0.811}}, "dielectric_response": {"method": "Perturbation theory in r²SCAN+rVV10 by our DFT code, on a shifted 2×2×2 mesh, with the ions' part from the harmonic modes at Γ. One soft mode can dominate that part in a cell.", "known_error": "These weren't themselves checked against measurements. In 356 oxide cells both constants were a median 2% above those of a method in VASP, whose static constant erred by about 25% against measured oxides. That one was 1.6 to 1.8 times too high for five of nine films with much La or Zr, and only 0.4 to 0.6 of the four highest measured constants, those of Nb₂O₅, SrTa₂O₆, LaLuO₃ and a bismuth borate.", "electronic_dielectric_constant": 3.89, "static_dielectric_constant": 15.4, "mean_born_charges_e": {"Al": 2.85, "Ba": 2.83, "Hf": 4.73, "O": -2.35}}, "run_times": ["r²SCAN+rVV10 relaxation, perturbation theory with a field and Allen–Feldman sums in our DFT code (102 atoms): 1,036 s on 16 vCPUs (AMD EPYC)."]}